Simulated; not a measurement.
{"formula": "Mg3Au2Ga2", "space_group": "Cmmm", "property": "optical response and colour of a metal", "method": {"name": "r²SCAN", "program": "dft", "known_error": "In our tests on 21 metals, its reflectance near 633 nm missed the measured one by 4 percentage points in the median, but by 19 to 28 in copper, TiN and AuAl₂, and in an earlier test by 38 in VN."}, "notes": ["The spectrum is that of independent particles, without local fields or spin–orbit coupling. The free electrons' damping isn't calculated, but taken as 0.1 eV. The transitions between bands are smeared by 0.1 eV, and their lifetimes, which would smooth peaks and dips, are left out.", "A reflectance is a flat surface's at normal incidence, and the colour is that of its mirror reflection in daylight. They and ε are means over polarisations. The film is free-standing and has that mean ε, and the sunlight is AM1.5G. The sphere is far smaller than the wavelength, and a value for a range is a mean over photon energy.", "r²SCAN puts the filled d bands of Au too high, so any transitions from them begin too low, in a true metal by some tenths of an eV.", "The lowest plasmon is taken as the first energy at which ε₁ rises through zero with an ε₂ under 2, or under 5 if that zero is sharp. The strongest peak of energy loss can lie far higher. Over 8 eV ε₁ often grazes zero, so the plasmon can be many eV wide, and another zero could have counted. Its energy hasn't been tested against measurement."], "values": {"unscreened_plasma_energy_of_free_electrons_eV": 7.82, "least_unscreened_plasma_energy_over_polarisations_eV": 7.48, "polarisation_of_plasmon_and_onset": "none, as they are those of the mean ε", "lowest_plasmon_eV": 11.31, "interband_onset_eV": null, "reflectance_percent": {"450 nm": 73, "550 nm": 74, "633 nm": 79, "650 nm": 80}, "permittivity_at_633_nm": {"ε1": -21, "ε2": 15}, "interband_ε2": {"0.5 eV": 112, "0.75 eV": 71, "1 eV": 35, "1.25 eV": 24, "1.5 eV": 17, "2 eV": 14, "3 eV": 9.3, "5 eV": 2.7}, "plasmonic_quality_−ε1/ε2_at_633_nm": 1.4, "colour_CIELAB": {"L*": 90, "a*": 1, "b*": 1, "C*": 2}, "sunlight_absorbed_by_an_opaque_piece_percent": 18, "daylight_through_a_10_nm_film_percent": 23, "width_of_hyperbolic_range_eV": 0.0, "absorption_of_a_small_sphere_in_water_um2_per_um3": {"400 to 700 nm": 12, "700 to 1350 nm": 1.8}, "mean_interband_ε2_from_800_to_2500_nm": 47}, "structure": {"cell": {"a": 3.969, "b": 20.03, "c": 3.145}, "sites": [["Mg", "2a", 0, 0, 0], ["Mg", "4i", 0, 0.147, 0], ["Au", "4j", 0, 0.4245, 0.5], ["Ga", "4j", 0, 0.2871, 0.5]], "relaxed_in": "r²SCAN", "starting_structure": "a calculated one from the Alexandria database"}, "ground_state": {"method": "r²SCAN", "program": "dft", "energy_above_hull_meV_per_atom": 90, "magnetic_order": "none"}, "notes_on_the_results": {"notes": ["The free electrons' plasma energy is 7.82 eV (7.5 along a, 7.6 along b and 8.3 along c). With the transitions between bands, the lowest plasmon lies at 11.31 eV, where the mean ε₁ rises through zero and ε₂, with the free electrons' part, is 1.2.", "The mean ε₂ of the transitions between bands is already over 1 at 0.3 eV, the lowest energy that is looked at, so no onset is given. A clear window, in which it stays under 1 just above the plasmon, is looked for only where the plasmon lies under 5 eV.", "At 633 nm, by axis, ε is −14 + 14i along a, −26 + 22i along b and −22 + 9.8i along c. Depending on the polarisation, it reflects 72% along a, 80% along b and 85% along c, a contrast of 13 points.", "The absorption of a small sphere of it in water has no strong, clear peak between 0.5 and 5 eV, but rises to 186 μm² per μm³ by 5 eV. The sphere's plasmon needs ε₁ near −3.5 and a small ε₂."]}, "run_times": {"this_property": ["r²SCAN single point with independent-particle optics (7 atoms, 528 k-points, 264-point k-mesh for the optics, 87 bands, k·p interpolation between the k-points): 46 s on 4 vCPUs (Intel Xeon)."]}}